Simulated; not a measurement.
{"formula": "Na2Au2SeS", "space_group": "Amm2", "property": "spin–orbit splittings at the band edges", "method": {"name": "r²SCAN with spin–orbit coupling", "program": "dft", "known_error": "In our tests on 11 semiconductors with no atom heavier than tellurium, r²SCAN's split-off energies were typically 5% under the measured ones (in Carrier and Wei, arXiv:cond-mat/0403409), while its gaps are usually too narrow, and its spin splittings have had only one test against measurement (Sakano et al., arXiv:1205.3005)."}, "notes": ["The bands, and so the gap, were made self-consistent with spin–orbit coupling, with no atom moved.", "Coordinates of k are in the reciprocal axes of the conventional cell.", "The remaining notes are on the crystal's structure and ground state.", "The gap in r²SCAN is typically 20 to 30% too narrow, by our tests."], "values": {"r²SCAN_gap_without_the_coupling_eV": 2.24, "r²SCAN_gap_with_the_coupling_eV": 2.16, "valence_top_at": "zone-boundary point k = (0, 0.5, 0.5)", "conduction_bottom_at": "near k = (0.42, 0.5, 0.5)", "valence_spin_splitting_meV": 0, "valence_spin_splitting_coefficient_α_eV_Å": 0.11, "conduction_spin_splitting_meV": 8}, "structure": {"cell": {"a": 7.23, "b": 5.636, "c": 7.133}, "sites": [["Na", "2a", 0, 0, 0], ["Na", "2b", 0.5, 0, 0.263], ["Au", "4c", 0.2564, 0, 0.6401], ["Se", "2a", 0, 0, 0.419], ["S", "2b", 0.5, 0, 0.8504]], "relaxed_in": "r²SCAN", "starting_structure": "a calculated one from the Open Quantum Materials Database"}, "ground_state": {"method": "r²SCAN", "program": "dft", "energy_above_hull_meV_per_atom": 27, "magnetic_order": "none"}, "notes_on_the_results": {"notes": ["Without the coupling, neither edge is a threefold level that lies clear of the other bands, so no split-off energy is given.", "Spins at the valence edge: the band's two branches lie within 1 meV of each other. Near the zone-boundary point k = (0, 0.5, 0.5) they part by 2αk, with a linear coefficient α of 0.11 eV Å along [1 0 0], 0.05 roughly along [0 1 0], and next to nothing at right angles to both. The spins mix Rashba's pattern with Dresselhaus's. Their component along any one axis makes up at most 80% of their squared length, with each direction of k weighted by its splitting squared. The points that are equivalent to it, or nearly, have other axes, and over them all the share is 60%. Rashba's pattern makes up 76% of the spins' squared length, with the same weights.", "Spins at the conduction edge: the band's two branches lie 7.9 meV apart. The edge lies 0.072 Å⁻¹ from the zone-boundary point k = (0.5, 0.5, 0.5), where time reversal makes them meet, and 36 meV lower than the band there. That is more than the splitting, so the edge has been moved by something else, and no linear coefficient describes it. Close to that point the band's branches part by 2αk, with α of 0.38 eV Å along [1 0 0], 0.30 along [0 1 2], and next to nothing at right angles to both, which doesn't count as the edge's."]}, "run_times": {"this_property": ["r²SCAN+SOC single point with band energies (6 atoms, 72 k-points, with a search for the band edges over many further k-points): 34 s on 16 vCPUs (Intel Xeon)."]}}